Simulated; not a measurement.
{"formula": "Cs2Au2SnS4", "space_group": "Fddd", "property": "surface energy and band edges", "of": {"face": "(0 0 1)", "termination": "CsAu, with 2 S at 0.16 Å beneath it as cut"}, "method": {"name": "r²SCAN+rVV10 on a slab, with HSE06 for the band edges that are marked so", "program": "dft", "known_error": "In our tests on ten faces, ionisation energies were on average 0.4 eV off in HSE06 and 0.8 in r²SCAN, and up to 1.1 and 1.7 too low (MgO), and seven faces' affinities 0.3 and 0.4 eV off on average, and up to 0.9 and 1.2; the surface energy is untested."}, "notes": ["The cut breaks 9.2 Cs–S (3.58 Å) bonds per nm², for the two new faces together.", "The slab is bare and stoichiometric. A learned potential (PET-OMat) chose its cut and starting positions, from which r²SCAN+rVV10 relaxed it, with its middle held. A reconstruction may have been missed.", "The remaining notes are on the crystal's structure and ground state.", "The gap in r²SCAN+rVV10 is typically 20 to 30% too narrow, by our tests.", "With spin–orbit coupling a gap in r²SCAN+rVV10 is usually too narrow, so it needn't be nearer the real one than the gap without."], "values": {"surface_energy_J_per_m2": 0.24, "ionisation_energy_eV": 5.21, "electron_affinity_eV": 2.88, "ionisation_energy_hse06_eV": 5.58, "electron_affinity_hse06_eV": 2.58, "gap_at_face_eV": 2.33, "tensile_surface_stress_averaged_over_directions_N_per_m": 0.2, "outer_atoms_move_out_from_slab_middle_A": {"Au": -0.04, "Cs": 0.0}}, "structure": {"origin_choice": 2, "cell": {"a": 6.146, "b": 14.191, "c": 24.404}, "sites": [["Cs", "16g", 0.125, 0.125, 0.3075], ["Au", "16g", 0.125, 0.125, 0.5605], ["Sn", "8a", 0.125, 0.125, 0.125], ["S", "32h", 0.0851, 0.2719, 0.4344]], "relaxed_in": "r²SCAN+rVV10", "starting_structure": "a measured one from the Crystallography Open Database", "slab": {"atoms": 36, "thickness_A": 24.4, "surface_cell": {"a": 6.15, "b": 7.73, "gamma": 66.6}}}, "ground_state": {"method": "r²SCAN+rVV10", "program": "dft", "energy_above_hull_meV_per_atom": 0, "magnetic_order": "none"}, "notes_on_the_results": {"notes": ["The values leave out spin–orbit coupling, which takes the crystal's gap from 2.33 to 2.18 eV, and can move both band edges."]}, "run_times": {"this_property": ["The learned potential PET-OMat, first guess at the structure, which DFT may not use (18 atoms): 11 s on 4 vCPUs (AMD EPYC).", "The learned potential PET-OMat, screening and relaxations of candidate slabs, 3 runs (at most 128 atoms): from 49 s (1 face) to 15 min (15 faces) on 16 vCPUs (AMD EPYC), summing to 17 min.", "r²SCAN+rVV10 relaxation in a fixed cell, 6 runs (cell with vacuum): from 16 s (18 atoms, 9 k-points, 6 steps) to 40 s (54 atoms, 6 k-points, 5 steps) on 16 vCPUs (AMD EPYC), summing to 2.7 min.", "r²SCAN+rVV10 single point, 5 runs (cell with vacuum): from 18 s (36 atoms, 12 k-points) to 48 s (54 atoms, 8 k-points) on 16 vCPUs (AMD EPYC), summing to 2.5 min.", "r²SCAN+rVV10 single point, 7 runs: from 11 s (18 atoms, 4 k-points, cell with vacuum) to 31 s (36 atoms, 2 k-points, cell with vacuum) on 4 vCPUs (AMD EPYC), summing to 2.6 min.", "r²SCAN+rVV10 single point with band energies, 3 runs (cell with vacuum): from 39 s (36 atoms, 12 k-points, bands at 20 k-points) to 1.8 min (54 atoms, 8 k-points, bands at 14 k-points) on 16 vCPUs, summing to 3.8 min.", "r²SCAN+rVV10 single point with band energies (18 atoms, 24 k-points, bands at 1 k-point): 17 s on 4 vCPUs (AMD EPYC).", "HSE06 single point with band energies (18 atoms, 24 k-points, bands at 2 k-points): 40 s on 32 vCPUs (AMD EPYC).", "HSE06 single point, 3 runs (cell with vacuum): from 18 s (18 atoms, 4 k-points) to 42 s (36 atoms, 2 k-points) on 16 vCPUs (AMD EPYC), summing to 91 s.", "Together these used 7.8 vCPU-hours.", "These runs were for 3 cuts of its faces together."]}}